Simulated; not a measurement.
{"formula": "Ba3Y3ScTe8", "space_group": "R-3m", "property": "optical response and colour of a metal", "method": {"name": "r²SCAN+rVV10", "program": "dft", "known_error": "In our tests on 21 metals, its reflectance near 633 nm missed the measured one by 4 percentage points in the median, but by 19 to 28 in copper, TiN and AuAl₂, and in an earlier test by 38 in VN."}, "notes": ["The spectrum is that of independent particles, without local fields or spin–orbit coupling. The free electrons' damping isn't calculated, but taken as 0.1 eV. The transitions between bands are smeared by 0.1 eV, and their lifetimes, which would smooth peaks and dips, are left out.", "A reflectance is a flat surface's at normal incidence, and the colour is that of its mirror reflection in daylight. They and ε are means over polarisations. The film is free-standing and has that mean ε, and the sunlight is AM1.5G. The sphere is far smaller than the wavelength, and a value for a range is a mean over photon energy. The dip is the lowest clear local minimum from 390 to 750 nm, and its place is only rough.", "The lowest plasmon is taken as the first energy at which ε₁ rises through zero with an ε₂ under 2, or under 5 if that zero is sharp. The strongest peak of energy loss can lie far higher."], "values": {"unscreened_plasma_energy_of_free_electrons_eV": 2.69, "least_unscreened_plasma_energy_over_polarisations_eV": 2.53, "polarisation_of_plasmon_and_onset": "none, as they are those of the mean ε", "lowest_plasmon_eV": 1.09, "interband_onset_eV": null, "width_of_clear_window_above_plasmon_eV": 1.25, "reflectance_percent": {"450 nm": 28, "550 nm": 22, "633 nm": 18, "650 nm": 17}, "permittivity_at_633_nm": {"ε1": 5.9, "ε2": 0.94}, "dip_in_reflectance": {"wavelength_nm": 420, "reflectance_percent": 24}, "interband_ε2": {"0.5 eV": 5.6, "0.75 eV": 2.4, "1 eV": 0.68, "1.25 eV": 0.62, "1.5 eV": 0.7, "2 eV": 0.82, "3 eV": 4.0, "5 eV": 8.0}, "colour_CIELAB": {"L*": 54, "a*": -6, "b*": -9, "C*": 11}, "sunlight_absorbed_by_an_opaque_piece_percent": 73, "daylight_through_a_10_nm_film_percent": 78, "width_of_hyperbolic_range_eV": 0.0, "absorption_of_a_small_sphere_in_water_um2_per_um3": {"400 to 700 nm": 5.7, "700 to 1350 nm": 9.2}, "mean_interband_ε2_from_800_to_2500_nm": 1.5}, "structure": {"cell": {"a": 8.88, "c": 23.805}, "sites": [["Ba", "9d", 0.5, 0, 0.5], ["Y", "9e", 0.5, 0, 0], ["Sc", "3a", 0, 0, 0], ["Te", "6c", 0, 0, 0.2608], ["Te", "18h", 0.1639, 0.8361, 0.0705]], "relaxed_in": "r²SCAN+rVV10", "starting_structure": "a calculated one from the Alexandria database"}, "ground_state": {"method": "r²SCAN+rVV10", "program": "dft", "energy_above_hull_meV_per_atom": 50, "magnetic_order": "none"}, "notes_on_the_results": {"notes": ["The free electrons' plasma energy is 2.69 eV (2.8 across c and 2.5 along c). With the transitions between bands, the lowest plasmon lies at 1.09 eV, where the mean ε₁ rises through zero and ε₂, with the free electrons' part, is 1.1. By axis, the lowest plasmons are: 1.12 eV across c and 1.02 eV along c.", "Up to 8 eV, the mean ε₂ of the transitions between bands has local peaks of 5.5 at 2.7 eV and 8.8 at 4.2 eV. It is already over 1 at 0.3 eV, the lowest energy that is looked at, so no onset is given. But it falls under 1 higher up. Counting only energies below 5 eV, it stays there longest from 0.93 eV, and that stretch ends at 2.35 eV. It stays under 1 from the plasmon up to 2.35 eV, which is a clear window of 1.25 eV.", "Between 0.5 and 5 eV, a small sphere of it in water absorbs with its most prominent peak at 0.95 eV, where its cross-section for each volume is 50 μm² per μm³ and ε is −3.4 + 1.6i for the polarisation that absorbs most. The sphere's plasmon needs ε₁ near −3.5 and a small ε₂.", "From 6.13 eV to 6.56 eV, ε₁ is negative for one polarisation and positive for another, and that is the widest of several such stretches. But to count as hyperbolic it has to be larger in size than ε₂ in both, and no such range is 0.05 eV wide. Within that stretch it comes nearest at 6.41 eV, where ε is −0.43 + 6.2i across c and 0.47 + 7.1i along c.", "The remaining notes are on the crystal's structure and ground state.", "The ground state's Fermi level lies about 0.8 eV above a gap of about 1.1 eV, with 2 electrons between them for every 15 atoms."]}, "run_times": {"this_property": ["r²SCAN+rVV10 single point with independent-particle optics (15 atoms, 5×5×5 k-mesh, 281 bands, k·p interpolation between the k-points): 53 s on 16 vCPUs (AMD EPYC)."]}}